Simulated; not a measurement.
{"formula": "SrGaTaO5", "space_group": "C2/c", "property": "point defect", "of": {"defect": "Si on Ga's site"}, "method": {"name": "DD-RSH-CAM supercell at one k-point, with the atoms held where r²SCAN left them after a search in PBEsol, and corrected for its size", "program": "VASP 6.6.1, with our DFT code for the band gap and the permittivities, and pydefect 0.10.1 for the correction", "known_error": "Seventeen donors' levels were 0.19 eV from measured ones on average, but the six deeper than 0.1 eV were 0.4 off and the worst 1.7."}, "notes": ["Charges from +1 to −1 were calculated, in a supercell of 80 atoms whose images lie 10.5 Å apart. There, at one mean-value k-point, away from Γ, VASP relaxed eleven defect structures with PBEsol, and then, with r²SCAN, the best at each charge that the defect held. A relaxation stops, often at its first step in the second functional, once it is predicted to gain under 4 meV more in the first or 8 meV in the second, and that gain is counted. One that runs out of steps may have up to 50 meV left. The size correction (after Kumagai and Oba) uses a static permittivity of 13 to 38 by axis.", "Only the nearest neighbours are listed, so longer bonds may be left out.", "The remaining notes are on the crystal's structure and ground state.", "In a wide-gap oxide of Ti, V, Nb, Ta, Mo or W, the gap in r²SCAN is typically 0 to 15% below the measured edge of absorption, by our tests."], "caution": "Some of these results are doubtful; see the notes after them.", "values": {"host_band_gap_eV": 6.81, "stable_charges": [1, 0], "further_charges_may_be_stable": true, "transition_levels": [{"charges": "+1/0", "above_valence_band_eV": 6.12, "below_conduction_band_eV": 0.69}]}, "structure": {"cell": {"a": 6.912, "b": 9.239, "c": 7.482, "beta": 113.98}, "sites": [["Sr", "4e", 0, 0.3301, 0.25], ["Ga", "4e", 0, 0.6864, 0.25], ["Ta", "4a", 0, 0, 0], ["O", "4e", 0, 0.062, 0.25], ["O", "8f", 0.0961, 0.2008, 0.5999], ["O", "8f", 0.2003, 0.4402, 0.9129]], "relaxed_in": "r²SCAN", "starting_structure": "a calculated one from the Alexandria database"}, "ground_state": {"method": "r²SCAN", "program": "our DFT code", "energy_above_hull_meV_per_atom": 0, "magnetic_order": "none"}, "notes_on_the_results": {"notes": ["VASP then ran DD-RSH-CAM on four of the defect's structures and on the perfect cell, with the atoms held. Those are the states that were stable in r²SCAN or might become so, and the hybrid hasn't tested any other charge. The valence-band top is the perfect cell's highest level, moved by r²SCAN's step from its k-point to the true top, and the gap of 6.8 eV is DD-RSH-CAM's by our DFT code. These values leave out spin–orbit coupling, which narrows the ground state's gap by 0.05 eV. DD-RSH-CAM's share of exact exchange falls from 100% at short range to 26% at long range, which is the inverse of the crystal's electronic permittivity, and is half way between at 0.3 Å. Where a band edge is made of d levels whose shell isn't full, DD-RSH-CAM's gap can be far too wide: by 1 to 3 eV in the monoxides from MnO to NiO (Liu et al., 2020, J. Phys.: Condens. Matter 32, 015502). In our tests it is 0.7 eV too wide in TiO₂, whose shell is empty, and in LiCoO₂, whose cobalt has no moment, it is 6.5 eV where HSE06 gives 4.2.", "As the Fermi level rises through the gap, the defect's charge goes from +1 to 0. (+1/0) lies 6.12 eV above the valence-band top and 0.69 eV below the conduction-band bottom. No negative state was found to be stable in the gap (but no starting structure put a second electron into the first one's distortion).", "Counting from the valence-band top, the study from r²SCAN's energies, in HSE06's gap of 5.2 eV, has (+1/0) at 4.79 eV. That puts (+1/0) 0.44 eV below HSE06's conduction-band bottom. That study's energy at a charge of 0 isn't plain r²SCAN's, whose self-interaction tends to spread a carrier. The trapped electron's energy is taken from its orbital, as calculated in the same structure without that carrier.", "At a charge of +1, it has 4 O at 1.65 Å, where Ga had 4 O at 1.84 Å. At a charge of 0, with one unpaired electron and 73% of the atoms' spin on one Ta, it has 4 O at 1.65 Å, where Ga had 4 O at 1.84 Å.", "At a charge of 0, DD-RSH-CAM leaves a force of 0.8 eV/Å, net of any in the perfect cell, on an atom, so that state might gain up to some tenths of an eV by relaxing. With self-interaction taken out, the study in r²SCAN traps an electron 0.44 eV from the conduction-band bottom, at a charge of 0. Methods can differ by half an eV or more on such a carrier, even on one structure."]}, "run_times": {"this_property": ["Our DFT code, r²SCAN DFPT permittivity and Born charges with their ground state (16 atoms, 45 k-points, further k-points of its own for the field's response): 22 s on 16 vCPUs (AMD EPYC).", "Our DFT code, RPA@r²SCAN dielectric matrix at one q-point with its ground state (16 atoms, 3 k-points, 911 empty bands, 150 eV screening cutoff): 25 s on 16 vCPUs (Intel Xeon).", "Our DFT code, DD-RSH-CAM single point (16 atoms, 24 k-points): 45 s on 16 vCPUs (Intel Xeon).", "Our DFT code, DD-RSH-CAM's screened stand-in single point with band energies (16 atoms, 24 k-points, bands at 1 k-point): 60 s on 16 vCPUs (Intel Xeon).", "Our DFT code, r²SCAN single point (16 atoms, 45 k-points): 3 s on 4 vCPUs (AMD EPYC 9R05).", "Our DFT code, HSE06 single point with band energies (16 atoms, 24 k-points, bands at 1 k-point): 41 s on 16 vCPUs (AMD EPYC).", "Our DFT code, r²SCAN single point with band energies (16 atoms, 100 k-points, bands at 4 k-points): 12 s on 4 vCPUs (Intel Xeon 6975P-C).", "Our DFT code, r²SCAN DFPT Γ-point phonons, permittivity and Born charges with their ground state (16 atoms, 45 k-points, further k-points of its own for the field's response): 27 s on 16 vCPUs (AMD EPYC).", "pydefect, finite-size charge corrections, 19 runs: 2 to 4 s each on 4 vCPUs (AMD EPYC), summing to 48 s.", "Its runs, timed or not, include those on the perfect crystal, and the semilocal search for the defect's structures."]}}